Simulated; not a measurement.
{"formula": "TiFeIrAl", "space_group": "F-43m", "property": "point defect", "of": {"defect": "Fe vacancy"}, "method": {"name": "r²SCAN supercell at one k-point, searched from several starting structures in PBEsol, corrected for its size, and set against HSE06's band edges", "program": "VASP 6.6.1, with our DFT code for the band edges and the permittivity, and pydefect 0.10.1 for the correction"}, "notes": ["HSE06 may make the gap of a non-magnetic compound of Fe far too wide, as it does pyrite's by over 1 eV, so levels may lie nearer one edge or both than is given. The edges' error also passes into the formation energies of charged states, and of those with a shallow or localised carrier.", "The remaining notes are on the crystal's structure and ground state.", "In an intermetallic compound, boride, carbide or silicide of a transition metal, the gap in r²SCAN can be too wide as well as too narrow."], "caution": "Some of these results are doubtful; see the notes after them.", "values": {"host_band_gap_eV": 1.62, "stable_charges": [-1, -2], "further_charges_may_be_stable": true, "transition_levels": [{"charges": "-1/-2", "above_valence_band_eV": null, "below_conduction_band_eV": null}], "formation_energy_with_fermi_level_at_valence_band_top_eV": {"-1": null, "-2": 1.55}, "formation_energy_with_fermi_level_in_mid_gap_eV": -0.07, "growth_for_these_energies": {"favours_the_defect": "most", "chemical_potentials_from_elements_at_0_K_eV": {"Fe": -0.26}, "in_equilibrium_with": ["solid Ti₁₃Ir₈Al₉ (structure by analogy)", "solid Ti₈Ir₇Al₁₅ (structure by analogy)", "solid Ir₂TiAl from OQMD"]}, "opposite_growth": {"chemical_potentials_from_elements_at_0_K_eV": {"Fe": 0.0}, "in_equilibrium_with": ["elemental Fe"], "adds_to_formation_energy_eV": 0.26}}, "structure": {"cell": {"a": 5.946}, "sites": [["Ti", "4a", 0, 0, 0], ["Fe", "4c", 0.25, 0.25, 0.25], ["Ir", "4d", 0.75, 0.75, 0.75], ["Al", "4b", 0.5, 0.5, 0.5]], "relaxed_in": "r²SCAN", "starting_structure": "a calculated one from the Open Quantum Materials Database"}, "ground_state": {"method": "r²SCAN", "program": "our DFT code", "energy_above_hull_meV_per_atom": 0, "magnetic_order": "none"}, "notes_on_the_results": {"notes": ["Charges from +2 to −4 were calculated, in a supercell of 64 atoms whose images lie 10.3 Å apart. There, at one mean-value k-point, away from Γ, VASP relaxed 13 defect structures with PBEsol, and then, with r²SCAN, the best at each charge that the defect held. A relaxation stops, often at its first step in the second functional, once it is predicted to gain under 4 meV more in the first or 8 meV in the second, and that gain is counted. One that runs out of steps may have up to 50 meV left. The size correction (after Kumagai and Oba) uses a static permittivity of 45.", "Aligned by the mean electrostatic potential, HSE06's valence-band top lies 0.45 eV below r²SCAN's, and its conduction-band bottom 0.57 eV above r²SCAN's, whose gap is 0.59 eV with the supercell's settings. These values leave out spin–orbit coupling, which narrows the ground state's gap by 0.02 eV. Unless it is said below, a deep level stays put while those edges move, so its depth changes by that edge's shift.", "The level (−1/−2) isn't settled: at a charge of −1, its hole might trap itself in so polar a crystal, and no distortion that would trap it was calculated. It isn't known whether the defect can turn positive.", "At a charge of −2, its 4 nearest Ti (at first 2.57 Å away) move about 0.1 Å inwards, its 4 nearest Al (at first 2.57 Å away) move about 0.05 Å inwards, and its 6 nearest Ir (at first 2.97 Å away) move by under 0.05 Å on average.", "These further numbers aren't settled. A state at a charge of −3 isn't counted, since a carrier is too loosely held for this method to be trusted on its energy. If it is counted, then by r²SCAN's own states, at −2, −3 and −4, (−2/−3) lies 0.08 eV below the conduction-band bottom. A carrier in a wide orbital is counted from its band edge there, and moves with it from r²SCAN to HSE06. The energy of so spread an electron depends on the cell. At its one k-point, the perfect crystal's lowest empty level lies 0.00 eV above the conduction-band bottom. With a calculated band mass of 0.55 free-electron masses, a hydrogen-like model would bind the hole at a charge of −1 by roughly 0.015 eV.", "Whether a charge more positive than −1 is stable isn't known, since that turns on an energy that this method can't give.", "These numbers aren't settled, and are only for information. With the Fermi level at the valence-band top, the formation energy came out at 1.53 eV or less at a charge of 0 and 1.53 eV or less at −1. A bound isn't a run's energy, but that of the next charge with a weakly bound carrier added.", "With the Fermi level less than 0.85 eV below the conduction-band bottom its energy is below zero, so it would form until it had pushed the Fermi level back."], "on_the_method": {"known_error": "This sort of defect wasn't checked systematically, but donors' levels deeper than 0.1 eV were 0.4 eV from measured ones on average, and anion vacancies' 0.6 eV; formation energies were 0.5 eV off for Schottky and Frenkel pairs, nearly all in halides, and a like calculation of neutral oxygen vacancies was 0.8 eV off."}}, "run_times": {"this_property": ["Our DFT code, r²SCAN single point (4 atoms, 6×6×6 k-mesh): 3 s on 4 vCPUs (AMD EPYC).", "Our DFT code, HSE06 single point with band energies (4 atoms, 7×7×7 k-mesh, bands at 1 k-point): 18 s on 16 vCPUs (Intel Xeon).", "Our DFT code, r²SCAN single point with band energies (4 atoms, 7×7×7 k-mesh, bands at 4 k-points): 3 s on 4 vCPUs (AMD EPYC).", "Our DFT code, r²SCAN DFPT Γ-point phonons, permittivity and Born charges with their ground state (4 atoms, 9×9×9 k-mesh, 14×14×14 k-mesh for the density and further k-points of its own for the field's response): 46 s on 4 vCPUs (AMD EPYC).", "pydefect, finite-size charge corrections, 14 runs: 1 to 3 s each on 4 vCPUs (AMD EPYC), summing to 22 s.", "Its runs, timed or not, include those on the perfect crystal, and any on an element, but not those behind its hull of competing phases."]}}